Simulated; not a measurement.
{"formula": "SrCu(OH)4·H2O", "space_group": "P2/c", "property": "magnetic ordering temperature, exchange couplings and magnons", "method": {"name": "r²SCAN+U (U = 3 eV on Cu) fit to collinear orders' energies, with a classical Monte Carlo", "program": "The DFT code and UppASD 6.0.2", "known_error": "Our tests had too few crystals with such spins to give its error."}, "notes": ["These values belong to the calculated collinear order, which may well not be the real one, and another order would have others.", "The couplings are from the energies of collinear orders, with the relaxed crystal held. 15 runs were made, in cells of up to 52 atoms. The k-meshes have 24 to 40 points.", "Without a U, this fit gave KCuF₃ five times its measured temperature, so with spins on Cu its temperatures may be far too high.", "The model leaves out anisotropy, which can hold a collinear order against a small gain.", "The Curie–Weiss temperature is much rougher than an ordering temperature, and can have the wrong sign where couplings compete.", "A coupling's neighbours are the number of such pairs that an atom of its first site has, on average.", "With the same couplings, quantum spins S would have mean-field and Curie–Weiss temperatures (S + 1)/S times as large as these classical ones.", "With a U the couplings and magnons may still be too strong. Classical spins order too low, which can hide that in the temperature.", "The remaining notes are on the crystal's structure and ground state.", "In our tests on ten oxides and oxychlorides of divalent Cu, the gap in r²SCAN with a U missed measured ones by 0.4 eV on average, and was from 1.0 too narrow to 0.4 too wide.", "r²SCAN+U can choose the wrong magnetic order, or give one to a crystal that really has none."], "caution": "Some of these results are doubtful; see the notes after them.", "values": {"curie_temperature_K": null, "mean_field_temperature_K": null, "curie_weiss_temperature_K": -2.8, "model_keeps_the_order": false, "magnon_bandwidth_meV": null, "mean_spins_with_what_they_induce_μB": {"Cu": 1.0}, "chief_couplings": [{"pair": "Cu–Cu", "distance_Å": 3.95, "neighbours": 2, "J_meV": -0.12}, {"pair": "Cu–Cu", "distance_Å": 5.37, "neighbours": 2, "J_meV": -0.25}, {"pair": "Cu–Cu", "distance_Å": 5.6, "neighbours": 2, "J_meV": -0.01}, {"pair": "Cu–Cu", "distance_Å": 6.23, "neighbours": 2, "J_meV": 0.02}]}, "structure": {"cell": {"a": 5.371, "b": 6.23, "c": 7.908, "beta": 108.05}, "sites": [["Sr", "2e", 0, 0.4512, 0.25], ["Cu", "2a", 0, 0, 0], ["O", "2f", 0.5, 0.6156, 0.25], ["O", "4g", 0.1538, 0.2793, 0.0029], ["O", "4g", 0.2822, 0.1535, 0.4438], ["H", "4g", 0.3416, 0.2679, 0.0311], ["H", "4g", 0.3715, 0.0475, 0.3953], ["H", "4g", 0.433, 0.29, 0.6457]], "relaxed_in": "r²SCAN+U (U = 3 eV on Cu)", "starting_structure": "a calculated one from the Materials Project"}, "ground_state": {"method": "r²SCAN+U", "program": "dft", "energy_above_hull_meV_per_atom": 7, "magnetic_order": "ferromagnetic", "kind_of_order_is_decided_in_this_method": false}, "notes_on_the_results": {"notes": ["They are fitted to E = −Σ J e·e over pairs of unit vectors, so a positive J favours parallel spins. There are 6 couplings, out to 7.9 Å, which take in those of longer bonds. Of the couplings, 2 are too small to tell from none, and taken as none. The fit has no separate term for one bond within that reach. The fit misses the energies by 0.01 meV per spin, where those energies span 0.78 meV per spin. One of the orders lies 0.73 meV per spin below the calculated order.", "All of one atom's couplings add up to: Cu −0.72 meV.", "Cooled in UppASD, the model ends in another collinear order, 0.74 meV per spin below this order. In that state the Cu–Cu pairs at 3.95 Å that are parallel in this order have a mean cosine of −1.00, and the Cu–Cu pairs at 5.37 Å that are parallel in this order have a mean cosine of −1.00.", "In a classical Monte Carlo (UppASD) the cooled state orders at 1.7 K, against 2.9 K in mean field. Since that state isn't the collinear order that was calculated, neither of its temperatures is given as a value.", "The remaining notes are on the crystal's structure and ground state.", "The magnetic order is undecided, since the lowest states are too close to rank with confidence.", "The gap depends on the order: in r²SCAN+U and on the same k-points, another state, with opposed spins and no net moment, has a gap that is 0.13 eV wider."]}, "run_times": {"this_property": ["r²SCAN+U single point, 15 runs (spin-polarised): from 7 s (26 atoms, 40 k-points) to 22 s (52 atoms, 24 k-points) on 16 vCPUs (AMD EPYC), summing to 4.0 min.", "UppASD, classical Heisenberg Monte Carlo temperature scan with the model's ground state (2 spins and 8 couplings per cell, supercells of some thousands of spins): 49 s on 16 vCPUs (Intel Xeon).", "Together these used 77 vCPU-minutes."]}}